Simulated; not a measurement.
{"formula": "Ba3CaPdO6", "space_group": "R-3c", "property": "refractive index and optical absorption", "method": {"name": "r²SCAN by independent particles, moved to HSE06's gap, without excitons, local fields, phonons or spin–orbit coupling", "program": "dft", "known_error": "In our tests on 54 crystals with direct gaps over 1.2 eV, it missed the refractive index measured below the gap by 3% on average, while Abbe numbers were about a quarter too high, and absorption near the edge was often only half the measured."}, "notes": ["If this gap lies between the filled and the empty d levels of Pd, excitations within that shell can absorb light far below it.", "The onsets share the error of HSE06's gap. We have no test on such crystals, and in our tests on nine compounds of Pd, Pt or Ir without moments, none an oxide, fluoride or chloride, HSE06 missed the measured gap by 0.3 eV on average, either way.", "The remaining notes are on the crystal's structure and ground state.", "In our tests on compounds of Rh, Ir, Pd, Pt or Au with oxygen or a halogen, the gap in r²SCAN was typically 30 to 50% narrower than HSE06's, which may itself be too wide."], "structure": {"cell": {"a": 10.237, "c": 11.727}, "sites": [["Ba", "18e", 0.3635, 0, 0.25], ["Ca", "6a", 0, 0, 0.25], ["Pd", "6b", 0, 0, 0], ["O", "36f", 0.0181, 0.1684, 0.3935]], "relaxed_in": "r²SCAN", "starting_structure": "a guess, made by putting other elements into another crystal's structure, and relaxing or resizing it with learned potentials"}, "values": {"refractive_index_at_long_wavelengths": 2.15, "electronic_permittivity": 4.62, "refractive_index_at_589_nm": 2.24, "refractive_index_at_589_nm_by_polarisation": {"across c": 2.21, "along c": 2.29}, "birefringence_at_long_wavelengths": 0.06, "birefringence_at_589_nm": 0.073, "abbe_number": 17, "onset_of_direct_absorption_at_1_per_μm_eV": 3.75, "onset_above_band_gap_eV": 0.24, "onset_of_direct_absorption_at_10_per_μm_eV": 3.92, "direct_absorption_at_589_nm_per_μm": 0, "efficiency_of_an_ideal_solar_cell_0.5_μm_thick_by_direct_absorption_percent": 0.5}, "ground_state": {"method": "r²SCAN", "program": "dft", "energy_above_hull_meV_per_atom": 0, "magnetic_order": "none"}, "notes_on_the_results": {"notes": ["Every transition is moved up by 1.32 eV, which makes the least direct gap 3.51 eV, as in HSE06. That is also its band gap.", "The transition across r²SCAN's least direct gap, at Γ, is forbidden or nearly so: its Kane energy 2|p|²/m is under 0.01 eV. The first transition at that point whose mean Kane energy is 1 eV or more lies 1.17 eV higher.", "The polarisations' onsets lie close together: their spread, from where one reaches 1 per μm to where all do, is 0.03 eV.", "Up to 11 eV, the mean ε₂, smoothed, has peaks of 6.9 at 4.6 eV, 12 at 6.1 eV, 2.0 at 7.3 eV and 4.4 at 9.9 eV."]}, "run_times": {"this_property": ["HSE06 single point with band energies (22 atoms, 32 k-points, bands at 1 k-point): 30 s on 16 vCPUs (AMD EPYC).", "r²SCAN single point with independent-particle optics, 2 runs (22 atoms, 54 k-points): 22 s (1 k-point for the optics, 83 empty bands) and 25 min (123 empty bands) on 4 vCPUs (AMD EPYC).", "Together these used 1.8 vCPU-hours."]}}